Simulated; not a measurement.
{"material": "amorphous Sb₂₀Se₈₀", "nominal_atomic_percent": {"Sb": 20.0, "Se": 80.0}, "how_its_cells_were_made": "A learned potential (a NEP) cooled 6 melts of about 100 atoms (starting temperature 1200 K) at 0.7 K/ps, under 0.3 GPa, and another, PET-MAD, annealed them. VASP, in r²SCAN+rVV10 without spin, then relaxed each glass's atoms and volume at 0 K. The melts were cooled under a load, which was chosen to bring six trial glasses near their measured densities. So fast a quench leaves more disorder than a real glass has, and the composition may really crystallise or unmix.", "cell": "Number 6 of 6. One cell's values scatter about the glass's.", "atoms_in_the_cell": {"Sb": 20, "Se": 80}, "structure": {"method": "A learned potential's quench, last relaxed in r²SCAN+rVV10 by our DFT code.", "cubic_cell_side_angstrom": 14.475, "positions_angstrom": {"Sb": [[13.02, 2.61, 3.55], [13.56, 7.44, 0.62], [9.89, 5.18, 7.11], [11.15, 4.5, 0.51], [10.72, 5.14, 10.96], [6.19, 11.99, 11.26], [9.31, 8.5, 9.16], [7.08, 3.02, 13.9], [4.02, 5.23, 2.23], [8.97, 0.21, 7.77], [12.01, 9.92, 3.28], [12.47, 6.23, 4.08], [13.2, 7.54, 9.13], [0.72, 7.88, 5.12], [7.64, 13.06, 0.16], [13.0, 1.04, 7.03], [0.73, 13.46, 1.95], [2.05, 11.32, 6.8], [3.51, 7.67, 7.81], [3.9, 4.75, 12.41]], "Se": [[8.56, 5.37, 9.35], [13.29, 11.7, 4.93], [2.48, 13.86, 9.82], [1.83, 2.83, 9.59], [1.37, 2.71, 7.35], [10.85, 14.36, 5.98], [12.57, 5.01, 9.06], [4.99, 7.56, 2.95], [11.94, 11.71, 1.41], [2.77, 0.67, 1.93], [7.45, 9.11, 13.31], [4.65, 1.08, 8.06], [3.95, 9.12, 12.12], [14.02, 10.06, 6.46], [14.18, 5.46, 2.29], [13.89, 13.24, 7.92], [11.7, 0.72, 10.55], [10.29, 4.8, 3.84], [1.87, 11.93, 3.74], [5.34, 3.52, 3.67], [12.78, 5.47, 13.21], [6.2, 2.85, 8.08], [6.0, 3.5, 11.59], [3.08, 9.14, 5.61], [10.88, 7.75, 11.14], [10.07, 1.95, 9.37], [7.81, 2.19, 6.49], [14.16, 0.63, 4.75], [5.01, 7.42, 10.95], [1.94, 10.1, 9.15], [4.26, 5.7, 6.18], [8.08, 7.61, 4.84], [10.71, 13.24, 11.51], [3.55, 8.42, 14.35], [10.41, 13.31, 2.33], [5.65, 5.32, 0.17], [0.7, 6.72, 7.48], [3.29, 4.7, 9.66], [10.77, 2.07, 13.94], [1.48, 11.99, 14.41], [12.4, 0.78, 0.5], [2.73, 2.45, 13.09], [8.27, 0.73, 12.45], [9.36, 12.11, 4.08], [11.88, 11.43, 10.53], [7.27, 7.09, 2.69], [12.92, 9.37, 13.37], [14.16, 0.46, 13.39], [5.31, 13.21, 4.49], [10.64, 2.52, 4.73], [14.04, 12.58, 13.16], [13.72, 4.29, 5.43], [14.38, 9.3, 2.41], [7.35, 7.39, 11.79], [10.73, 10.77, 8.62], [8.93, 4.97, 13.68], [0.16, 14.22, 9.95], [0.97, 3.32, 14.32], [10.67, 7.71, 7.04], [1.83, 6.87, 14.29], [6.46, 10.06, 6.01], [11.15, 7.51, 1.61], [0.45, 7.14, 11.07], [8.46, 10.91, 12.11], [1.62, 2.67, 2.13], [0.29, 9.3, 11.99], [6.94, 14.42, 10.67], [5.93, 8.94, 7.98], [4.16, 11.76, 3.04], [7.98, 1.17, 2.98], [5.17, 12.09, 6.57], [2.44, 5.33, 4.8], [3.14, 1.26, 6.34], [2.74, 11.74, 10.72], [7.52, 3.47, 2.74], [8.59, 10.22, 2.94], [6.79, 10.88, 1.58], [6.25, 0.28, 1.62], [7.48, 5.75, 6.13], [5.27, 12.62, 13.58]]}}, "density": {"method": "The volume that VASP's r²SCAN+rVV10 gave after the learned potential's quench.", "known_error": "It was about 4% under the measured density in 32 chalcogenide glasses and films.", "g_per_cm3": 4.79}, "thermal_conductivity": {"method": "Calculated by the harmonic theory of Allen and Feldman, in r²SCAN+rVV10 without spin, by our plane-wave PAW DFT code. That relaxed the cell's atoms again at its volume, to 0.003 eV/Å, and found its force constants by perturbation theory, at 300 eV and Γ. They were interpolated to 4×4×4 wavevectors. The long-ranged forces of the Born charges are left out in this cell, where the filled and empty levels at that k-point, which may be a defect's, lie within 0.5 eV, and the levels there are smeared by 0.05 eV. A mode's diffusivity sums its couplings to the others by the heat flux, and we gave that sum's delta function a Gaussian's standard deviation of 0.33 meV, which is four spacings of the lower half of the modes. The modes have Bose–Einstein statistics, and the structure is frozen at every temperature. Anharmonicity, the long free paths of sound waves, any electrons' heat and a film's interfaces are left out.", "known_error": "It usually reads low, and it failed its check on changes. For about 35 chalcogenide glasses and films at room temperature, it gave a median of about 0.75 of the measured value, and 0.6 to 1.15 for eight in ten. Most bulk selenides read about 0.7, as did Ge₂Sb₂Te₅, the best-measured film, while one laboratory's films and two Te-rich glasses mostly read high. It followed the changes among bulk Ge–Ga–Se glasses, but among like tellurides it did worse than assuming none. Other temperatures are unchecked, and many such glasses soften or crystallise below 600 K.", "at_300_k_w_per_m_k": 0.139, "along_x_y_and_z_at_300_k_w_per_m_k": [0.135, 0.138, 0.143], "by_temperature_w_per_m_k": {"100 K": 0.129, "150 K": 0.135, "200 K": 0.137, "250 K": 0.138, "300 K": 0.139, "400 K": 0.139, "500 K": 0.14, "600 K": 0.14}}, "run_times": ["r²SCAN+rVV10 relaxation, perturbation theory and Allen–Feldman sums in our DFT code (100 atoms): 913 s on 16 vCPUs (AMD EPYC)."]}